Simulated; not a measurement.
{"formula": "Ag7Au3Sb", "space_group": "P3m1", "property": "optical response and colour of a metal", "method": {"name": "r²SCAN", "program": "dft", "known_error": "In our tests on 21 metals, its reflectance near 633 nm missed the measured one by 4 percentage points in the median, but by 19 to 28 in copper, TiN and AuAl₂, and in an earlier test by 38 in VN."}, "notes": ["The spectrum is that of independent particles, without local fields or spin–orbit coupling. The free electrons' damping isn't calculated, but taken as 0.1 eV. The transitions between bands are smeared by 0.1 eV, and their lifetimes, which would smooth peaks and dips, are left out.", "A reflectance is a flat surface's at normal incidence, and the colour is that of its mirror reflection in daylight. They and ε are means over polarisations. The film is free-standing and has that mean ε, and the sunlight is AM1.5G. The sphere is far smaller than the wavelength, and a value for a range is a mean over photon energy.", "r²SCAN puts the filled d bands of Ag and Au too high, so any transitions from them begin too low, in a true metal by some tenths of an eV.", "The lowest plasmon is taken as the first energy at which ε₁ rises through zero with an ε₂ under 2, or under 5 if that zero is sharp."], "values": {"unscreened_plasma_energy_of_free_electrons_eV": 4.96, "least_unscreened_plasma_energy_over_polarisations_eV": 4.55, "polarisation_of_plasmon_and_onset": "along c", "lowest_plasmon_eV": null, "interband_onset_eV": null, "reflectance_percent": {"450 nm": 58, "550 nm": 67, "633 nm": 76, "650 nm": 77}, "permittivity_at_633_nm": {"ε1": -15, "ε2": 11}, "interband_ε2": {"0.5 eV": 134, "0.75 eV": 83, "1 eV": 41, "1.25 eV": 26, "1.5 eV": 22, "2 eV": 10, "3 eV": 6.8, "5 eV": 4.2}, "plasmonic_quality_−ε1/ε2_at_633_nm": 1.3, "colour_CIELAB": {"L*": 86, "a*": 2, "b*": 9, "C*": 9}, "sunlight_absorbed_by_an_opaque_piece_percent": 27, "daylight_through_a_10_nm_film_percent": 35, "width_of_hyperbolic_range_eV": 0.0, "absorption_of_a_small_sphere_in_water_um2_per_um3": {"400 to 700 nm": 25, "700 to 1350 nm": 3.3}, "mean_interband_ε2_from_800_to_2500_nm": 55}, "structure": {"cell": {"a": 5.802, "c": 7.175}, "sites": [["Ag", "1a", 0, 0, 0], ["Ag", "3d", 0.5038, 0.4962, 0.007], ["Ag", "3d", 0.8323, 0.1677, 0.6661], ["Au", "3d", 0.1641, 0.8359, 0.3264], ["Sb", "1b", "1/3", "2/3", 0.6505]], "relaxed_in": "r²SCAN", "starting_structure": "a calculated one from the Alexandria database"}, "ground_state": {"method": "r²SCAN", "program": "dft", "energy_above_hull_meV_per_atom": 117, "magnetic_order": "none"}, "notes_on_the_results": {"notes": ["The free electrons' plasma energy is 4.96 eV (4.5 across c and 5.7 along c). The plasmon is given for light polarised along c, where the crystal conducts best. That polarisation's ε₁ first rises through zero at 7.41 eV, but with an ε₂ of 2.7 that is too damped to count as a plasmon. With such a loss a zero counts only if its width is under a fifth of its energy, and this one's width is more than that energy. That polarisation has no plasmon up to 22 eV.", "For light polarised along c, the ε₂ of the transitions between bands is already over 1 at 0.3 eV, the lowest energy that is looked at, so no onset is given.", "At 633 nm, depending on the polarisation, it reflects 78% across c and 71% along c, a contrast of 7 points.", "The absorption of a small sphere of it in water has no strong, clear peak between 0.5 and 5 eV, but rises to 94 μm² per μm³ by 5 eV. The sphere's plasmon needs ε₁ near −3.5 and a small ε₂.", "From 7.41 eV to 7.50 eV, ε₁ is negative for one polarisation and positive for another. But to count as hyperbolic it has to be larger in size than ε₂ in both, and no such range is 0.05 eV wide. Within that stretch it comes nearest at 7.44 eV, where ε is −0.02 + 2.7i across c and 0.02 + 2.7i along c."]}, "run_times": {"this_property": ["r²SCAN single point with independent-particle optics (11 atoms, 288 k-points, 165 bands, k·p interpolation between the k-points): 3.1 min on 4 vCPUs (Intel Xeon)."]}}